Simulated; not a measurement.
{"formula": "MgNiRuSi", "space_group": "F-43m", "property": "band gap", "method": {"name": "HSE06, without phonons or spin–orbit coupling", "program": "dft", "known_error": "In our tests HSE06 closed several narrow gaps, of up to 0.3 eV, and an optical one of 0.75 eV. A zero can also be false where the real crystal has a lower symmetry."}, "structure": {"cell": {"a": 5.837}, "sites": [["Mg", "4a", 0, 0, 0], ["Ni", "4c", 0.25, 0.25, 0.25], ["Ru", "4d", 0.75, 0.75, 0.75], ["Si", "4b", 0.5, 0.5, 0.5]], "relaxed_in": "r²SCAN", "starting_structure": "a calculated one from the Open Quantum Materials Database"}, "values": {"band_gap_eV": 0.0}, "ground_state": {"method": "r²SCAN", "program": "dft", "energy_above_hull_meV_per_atom": 95, "band_gap_eV": 0.0, "magnetic_order": "none"}, "run_times": {"this_property": ["HSE06 single point with band energies (4 atoms, 7×7×7 k-mesh, bands at 5 k-points): 10 s on 16 vCPUs (AMD EPYC)."]}}